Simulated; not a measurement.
{"film": "amorphous In–Ga oxide (In:Ga = 2:1)", "defect": "an oxygen vacancy", "method": "Plane-wave PAW DFT in VASP 6.6.1, with the potentials In_d, Ga_d_GW, Zn, O and H, at 450 eV, in a periodic amorphous cell of about 72 metal atoms, made self-consistent at the one k-point (¼, ¼, ¼). Each run begins with a rough one in PBEsol, which in a charged cell gives a BRMIX warning, as it starts from neutral atoms. Every run is a single point at a structure that r²SCAN relaxed in our DFT code, in a cell that a learned potential had quenched. A defect's structure is a minimum from a search about one site. It needn't be the lowest there, nor its charge the stable one. The cell has one defect for about 100 O, and a uniform background cancels any charge. Its O are matched to the perfect film's by the least movement, which also names any vacant site, and a distance from the defect is from the nearest of that site and its H. r²SCAN and LAK are meta-GGAs, and HSE06 is a screened hybrid. A quadrupole coupling, as NMR sees it, is C_Q = eQV_zz/h, where V_zz is the largest principal value in size of the electric field gradient at the nucleus, with the atoms at rest and no spin. η is that tensor's asymmetry, from 0 to 1, and near 1 the sign of C_Q means little. Q is 2.85783 for ²H, −25.58 for ¹⁷O, 772 for ¹¹⁵In, 107 for ⁷¹Ga and 122 for ⁶⁷Zn, in mb (Pyykkö, Mol. Phys. 116, 1328, 2018), the last good to 8%. The cores are frozen, so their polarisation is left out. The atoms described are any H, any hydroxyl's O, the nearest metal to any H on metal and, where electrons are trapped, the nearby metal or pair of metals whose spheres gain most s electrons in r²SCAN. Beside an H, those must also match the metals that hold the electrons in our DFT code. If that leaves no O or no metal, the most changed one is added, which is that within 4 Å whose 1s level the defect moves most, up or down. In, Ga and Zn count as bonded to O within 2.65, 2.35 and 2.5 Å, and to H within 2.45, 2.2 and 2.25, and H to O within 1.3.", "film's_making": "The film is modelled by 8 cubic, periodic and stoichiometric cells of 180 atoms, with no surface and no hydrogen of their own. A learned potential cooled each from a melt, at 10 K/ps from 1,900 to 700 K, at no pressure. r²SCAN relaxed the cells to zero pressure, though a cube keeps a shear stress of about 1 GPa, and aged them: it put a vacancy (neutral, and +2) or a proton at each O, or a hydride beside each metal atom, relaxed, undid that and relaxed again, and kept any form that was over 0.04 eV lower with no O–O or metal–metal bond. A wider search can still find lower ones. A sputtered or ALD film isn't made so, and its structure may differ.", "known_errors": "Against PySCF's r²SCAN with all electrons in 11 small molecules, the gradients at In, Ga and Zn were on average 10 to 12% too small with the usual potentials, and 2 to 4% with semicore ones, which free the next s and p shells. With either they were about 4% too small at O, and 3% too large at H. In four cells of amorphous InGaZnO₄, semicore potentials raised In's by 10%, Ga's by 9% and Zn's by 4%. No value here is corrected for that. In five defects' cells with the usual potentials, a cutoff of 600 eV or four k-points moved an element's in r²SCAN by under 1% on average. No larger cell was tried, and no second code has repeated a film.", "lab_check": "Against seven measured couplings of Zn, Ga and O in crystalline oxides and hydroxides, r²SCAN's median miss was 20%, which misses our bar of 15%, LAK's 20% and HSE06's 18%. r²SCAN's were 20 to 26% too small at three Ga, 43% at the one Zn, and up to 17% too large at three O. With semicore potentials, which we tried afterwards, its median miss was 18%. We found none at In or H, or in a film.", "series": "Quadrupole couplings: oxygen vacancies in amorphous In–Ga oxide (In:Ga = 2:1)", "cell": {"name": "cell 7, site 137", "atoms_with_no_defect": "In48 Ga24 O108", "side_Å": 13.21, "film's_density_g/cm³": 6.44}, "charge": "+2", "metals_about_the_vacant_site_in_the_perfect_film": "In4", "atoms_within_4_Å_of_the_defect_or_described_below,_by_their_numbers_in_this_cell,_xyz_in_Å": "the vacant site: 0.00 0.00 0.00; In 37: -1.04 -1.33 0.61; O 164: 1.01 -1.85 0.85; In 24: -0.04 1.77 -1.49; O 156: -2.31 0.38 0.37; O 119: 1.49 0.73 1.77; O 128: -0.70 -1.78 -1.59; In 28: 1.49 -1.58 -1.27; O 114: 1.17 0.38 -2.36; In 16: -0.32 1.75 2.10; O 93: -0.64 2.73 0.17; O 178: -1.21 -0.20 2.60; O 74: -2.03 0.92 -2.27; O 152: 3.12 -0.45 -0.74; Ga 60: -1.70 -0.81 -2.91; In 5: 1.91 -1.00 2.89; Ga 51: -3.35 1.10 -0.97; O 149: 1.85 2.99 -1.27; O 143: -1.71 -2.91 1.77; In 13: 3.25 1.42 -1.61; Ga 68: 2.68 2.16 1.91", "about_this_form": ["A wider search in r²SCAN has since found a lower form at this site and charge.", "The film doesn't go back once this defect is undone, so its changes include a lasting rearrangement."], "nuclei": [{"nucleus": "¹⁷O of atom 178", "is": "the most changed O within 4 Å", "neighbours_(and_how_many_O_each_metal_has)": "In at 2.09 Å (6 O), In at 2.19 Å (6 O), In at 2.20 Å (6 O), In at 2.30 Å (5 O)", "from_the_defect_Å": 2.88, "in_the_perfect_film": "In at 2.07 Å (6 O), In at 2.09 Å (6 O), In at 2.13 Å (6 O)", "moved_from_there_Å": 0.43, "in_the_perfect_film_in_r²SCAN": {"C_Q_MHz": 4.38, "η": 0.57}, "C_Q_MHz": {"r²SCAN": -2.39, "LAK": -2.2, "HSE06": -2.55}, "η": {"r²SCAN": 0.73, "LAK": 0.78, "HSE06": 0.71}}, {"nucleus": "⁷¹Ga of atom 51", "is": "the most changed metal within 4 Å", "neighbours": "O at 1.80, 1.84, 1.86 and 1.94 Å; nearest metal In at 3.11 Å", "from_the_defect_Å": 3.66, "in_the_perfect_film": "O at 1.82, 1.82, 1.84 and 1.92 Å; nearest metal In at 3.14 Å", "moved_from_there_Å": 0.24, "in_the_perfect_film_in_r²SCAN": {"C_Q_MHz": 22.5, "η": 0.59}, "C_Q_MHz": {"r²SCAN": -20.1, "LAK": -20.1, "HSE06": -21.0}, "η": {"r²SCAN": 0.82, "LAK": 0.83, "HSE06": 0.82}}], "other_atoms_within_4_Å": {"columns": "the atom (and its neighbours), its distance from the defect in Å, C_Q in MHz in the perfect film in r²SCAN, the same here in r²SCAN, LAK and HSE06, and η here in r²SCAN", "rows": ["In 37 (5 O, was 6 O) 1.80 238 194 192 206 0.56", "O 164 (In4, was In3Ga) 2.27 -2.31 5.13 4.86 5.38 0.83", "In 24 (5 O, was 6 O) 2.31 -226 -299 -299 -319 0.57", "O 156 (In2Ga) 2.37 4.80 -5.22 -5.04 -5.35 0.81", "O 119 (In2Ga) 2.43 5.21 4.40 4.08 4.60 0.16", "O 128 (In3Ga) 2.49 3.23 3.13 3.07 3.15 0.84", "In 28 (6 O, was 7 O) 2.51 -163 152 151 159 0.24", "O 114 (In4, was In4Ga) 2.66 2.13 2.98 2.82 3.11 0.91", "In 16 (6 O) 2.75 92 145 144 151 0.63", "O 93 (In4) 2.81 4.72 4.27 4.13 4.35 0.70", "O 74 (In2Ga2) 3.18 3.58 3.03 2.85 3.15 0.73", "O 152 (In3) 3.24 5.70 5.51 5.03 5.83 0.26", "Ga 60 (4 O) 3.47 -14.2 -10.2 -10.2 -10.6 0.83", "In 5 (6 O) 3.61 -183 -129 -128 -136 0.16", "O 149 (In3Ga) 3.74 3.48 3.06 2.90 3.21 0.69", "O 143 (In3Ga) 3.81 3.18 -2.45 2.36 -2.53 0.97", "In 13 (6 O) 3.89 172 188 187 197 0.67", "Ga 68 (4 O) 3.94 -20.1 22.6 22.7 23.4 0.53"]}, "run_times": ["r²SCAN ground state, with core levels and field gradients, in VASP, 2 runs (179 to 180 atoms): 673 to 745 s each on 16 vCPUs (AMD EPYC).", "LAK ground state, with core levels and field gradients, in VASP (179 atoms): 883 s on 16 vCPUs (AMD EPYC).", "HSE06 ground state, with core levels and field gradients, in VASP (179 atoms): 3,110 s on 16 vCPUs (Intel Xeon)."]}